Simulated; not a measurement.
{"formula": "Au2S", "space_group": "Pn-3m", "property": "refractive index and optical absorption", "method": {"name": "r²SCAN by independent particles, moved to HSE06's gap, without excitons, local fields, phonons or spin–orbit coupling", "program": "dft", "known_error": "In our tests on 54 crystals with direct gaps over 1.2 eV, it missed the refractive index measured below the gap by 3% on average, while Abbe numbers were about a quarter too high, and absorption near the edge was often only half the measured."}, "notes": ["The onsets share the error of HSE06's gap. In our tests on 150 semiconductors to which it gave 1 to 4 eV, HSE06 missed the measured gap by 0.3 eV on average, and was up to about 1 eV too narrow in ionic ones.", "The remaining notes are on the crystal's structure and ground state.", "The gap in r²SCAN is typically 20 to 30% too narrow, by our tests.", "With spin–orbit coupling a gap in r²SCAN is usually too narrow, so it needn't be nearer the real one than the gap without."], "caution": "Some of these results are doubtful; see the notes after them.", "structure": {"origin_choice": 2, "cell": {"a": 5.279}, "sites": [["Au", "4b", 0, 0, 0], ["S", "2a", 0.25, 0.25, 0.25]], "relaxed_in": "r²SCAN", "starting_structure": "a measured one from the Crystallography Open Database"}, "values": {"refractive_index_at_long_wavelengths": 2.61, "electronic_permittivity": 6.84, "refractive_index_at_589_nm": 2.81, "abbe_number": 9.7, "onset_of_direct_absorption_at_1_per_μm_eV": 2.89, "onset_above_band_gap_eV": 0.0, "onset_of_direct_absorption_at_10_per_μm_eV": 3.46, "direct_absorption_at_589_nm_per_μm": 0, "efficiency_of_an_ideal_solar_cell_0.5_μm_thick_by_direct_absorption_percent": 5.8}, "ground_state": {"method": "r²SCAN", "program": "dft", "energy_above_hull_meV_per_atom": 0, "magnetic_order": "none"}, "notes_on_the_results": {"notes": ["Every transition is moved up by 0.46 eV, which makes the least direct gap 2.89 eV, as in HSE06. That is also its band gap.", "The transition across r²SCAN's least direct gap, at Γ, is allowed: its Kane energy 2|p|²/m is 7.9 eV, as a mean over polarisations. Several states lie at each end, and the Kane energy is summed over those at one end.", "Up to 10 eV, the mean ε₂, smoothed, has peaks of 9.1 at 4.2 eV and 15 at 5.3 eV.", "Sunlight (AM1.5G) offers 2.5 mA/cm² above the band gap of 2.89 eV, of which a film 500 nm thick on a mirror, with no reflection at its front, absorbs 2.4. With only the radiative loss of a perfect absorber with that gap, a film's efficiency would be 5.8%.", "Spin–orbit coupling, which is left out, narrows the least direct gap by 0.45 eV, and may move the onsets by as much. The Abbe number would be lower, with the edge so near to blue light. A solar cell's efficiency could be far from this one.", "The remaining notes are on the crystal's structure and ground state.", "Its volume ends 16% larger than in the measured structure from which it began, which is beyond the usual error."]}, "run_times": {"this_property": ["HSE06 single point with band energies (6 atoms, 54 k-points, bands at 1 k-point): 20 s on 16 vCPUs (AMD EPYC).", "r²SCAN single point with independent-particle optics, 2 runs (6 atoms, 108 k-points): 4 s (1 k-point for the optics, 12 empty bands) and 18 s (28 empty bands) on 4 vCPUs (AMD EPYC).", "Together these used 6.8 vCPU-minutes."]}}